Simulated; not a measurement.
{"material": "amorphous SiO₂/largely crystalline HfO₂ with an oxide layer of 75% P and 25% Ta", "family": "dipole layers between amorphous silica and largely crystalline hafnia", "design": {"dopant": "Ta", "codopant": "P", "share": 75}, "added_cations_1e14_per_cm2": {"P": 5.44, "Ta": 1.81}, "method": "Learned potentials made this structure. NEP89 quenched the two films, and PET-MAD relaxed them, and then, with every mass set to 25 u, melted the middle of the stack at 5000 K, held it at 3200 K for 4.5 ps, cooled it to 1400 K in 9 ps and then to 100 K, and relaxed it. r²SCAN at 500 eV (PAW, Γ point, dipole correction) then relaxed it for up to 12 steps, towards 0.12 eV/Å. Atoms tagged 0 stayed where the potentials put them, and those tagged 2 moved as one body. The undoped stacks' and crystalline oxides' values were calculated beforehand in the DFT code, with the same PAW files. A threshold shift is the vacuum step of a blank, which is the same stack with a layer of HfO₂, less this stack's. In trials with P alone, no chain of bonds joined the silica to the hafnia in 3 of 16 cells. The shift of such a cell is that of two separate faces with the oxide between them, and not of a bonded gate stack.", "check_against_measurements": "This method missed its check: for six elements, differences between mean shifts were 0.32 V off, where 0.25 was allowed and predicting no change gives 0.44. That supports a large change's direction, and not its size. The other quantities are unchecked.", "limits": "There is no silicon channel, gate metal or fixed charge, and the layer was put at the interface by hand. The potentials have no explicit long-range electrostatics. PET-MAD's energies favour large dipoles more than r²SCAN's do, so it probably exaggerates differences between layers. The slab's free faces can set its gap. The melt's height is fixed by an assumed volume for each oxide, which the added thickness mostly repeats.", "note": "This is one small glass. Its step scatters from glass to glass by 0.6 to 1.2 V, depending on the layer, so only the mean of many is a prediction. A state's shares are as the DFT code divides it among the atoms, and another division would give other shares.", "zero_of_the_shifts": "The blank only adds HfO₂ to HfO₂, which should shift nothing, yet its vacuum step lies 0.26 ± 0.05 V from that of the stack with no layer, for an unknown cause. So the zero of these shifts is unsure by about that much, and those from the blank were mostly more negative than the measured ones.", "r2SCAN": {"vacuum_step_hafnia_less_silica_eV": -1.216, "slab_gap_eV": 3.524, "highest_filled_state_shares": {"O": 0.93, "Si": 0.0, "Hf": 0.01, "Ta": 0.01, "P": 0.05}, "lowest_empty_state_shares": {"O": 0.39, "Si": 0.0, "Hf": 0.4, "Ta": 0.22, "P": 0.0}, "threshold_shift_V": -0.402, "largest_force_left_eV_per_angstrom": 0.083, "dopants": {"P": {"effective_coordination_number": 3.94, "oxygen_bond_angstrom": 1.534, "share_of_its_oxygens_on_Si": 0.17, "share_of_its_oxygens_on_Hf": 0.67}, "Ta": {"effective_coordination_number": 5.39, "oxygen_bond_angstrom": 1.962, "share_of_its_oxygens_on_Si": 0.08, "share_of_its_oxygens_on_Hf": 0.67}}, "Si_O_Si_bridges": 45, "oxygens_on_one_Si": 6, "O_O_bonds": 0}, "structure_from_the_learned_potentials": {"cell_angstrom": [10.5, 10.5, 30.0], "elements": "O O O O Si O Si O O O O O Si O O Si Si Si O Si Si O O O Si O Si O O Si O O O Si O O O O O Si Si O O Si O O O O O Si Si O O O O O O Si Si O Si O O O Si Si O O Si O O Si O O Hf Hf O O O O O O O O O Hf Hf O Hf O Hf Hf Hf Hf O O Hf O Hf O O O O O O O O Hf Hf O Hf Hf Hf O O O Hf O O O O O O Hf O Hf O O O O O O Hf Hf O O O Hf O O O O Hf Hf Ta P P P O P O O O O P O O O O O O O O O O O O P O Ta O O", "tags": "1011000011011110101110010000111011011111000100010111010000001110010100101121121211222112121112222122121112122222112222212112111112122121111222121111111111111111111111111111", "positions_angstrom": [[3.667, 8.039, 10.466], [8.443, 6.073, 7.74], [7.146, 6.785, 11.708], [4.861, 10.173, 11.275], [9.724, 2.888, 8.221], [2.887, 0.908, 7.925], [4.263, 3.494, 6.893], [10.034, 6.24, 5.73], [0.55, 8.75, 10.192], [0.205, 0.835, 11.121], [4.219, 4.968, 6.226], [9.746, 6.507, 10.189], [3.604, 1.754, 9.093], [5.306, 5.941, 10.116], [1.13, 6.964, 12.067], [7.697, 0.242, 5.751], [0.793, 3.368, 12.928], [8.454, 5.959, 6.106], [6.134, 1.817, 11.18], [2.329, 5.851, 12.054], [6.598, 5.445, 10.934], [3.634, 6.554, 8.088], [2.22, 6.694, 5.924], [10.464, 3.387, 11.511], [1.938, 1.7, 6.839], [7.77, 4.581, 5.516], [6.352, 8.117, 6.01], [4.83, 7.526, 5.866], [7.693, 4.935, 9.884], [5.823, 0.485, 10.345], [8.409, 2.108, 12.11], [3.028, 2.708, 6.137], [8.907, 8.764, 8.803], [8.994, 5.541, 9.154], [8.655, 2.882, 7.033], [9.151, 2.05, 9.496], [8.555, 6.144, 13.674], [6.522, 4.24, 12.01], [2.732, 1.715, 10.468], [9.643, 2.073, 11.042], [7.491, 9.409, 8.394], [9.236, 10.458, 5.307], [0.541, 7.594, 7.824], [1.771, 0.984, 11.604], [6.641, 9.567, 5.278], [3.904, 3.24, 8.485], [10.012, 4.357, 8.856], [6.96, 9.987, 9.805], [6.643, 8.289, 7.593], [3.858, 6.586, 9.725], [6.895, 2.678, 12.275], [2.365, 10.007, 11.883], [7.672, 0.173, 7.385], [9.243, 8.062, 12.199], [0.144, 10.117, 7.592], [0.609, 8.67, 5.423], [5.844, 3.1, 6.722], [0.024, 8.908, 8.672], [0.727, 7.261, 6.224], [7.322, 1.73, 5.198], [10.444, 7.573, 11.164], [1.891, 4.493, 12.722], [2.776, 5.653, 10.506], [1.306, 0.767, 5.667], [0.179, 10.134, 5.962], [3.746, 9.136, 11.702], [0.671, 2.4, 7.64], [6.797, 4.073, 18.098], [3.73, 6.478, 6.49], [7.495, 7.1, 5.464], [5.039, 1.033, 9.073], [7.357, 3.101, 6.105], [8.313, 3.452, 16.206], [2.145, 8.476, 20.609], [7.522, 7.111, 24.374], [3.296, 0.717, 16.568], [7.848, 3.864, 20.61], [8.67, 1.861, 24.801], [7.933, 1.842, 18.206], [8.996, 3.612, 22.988], [6.532, 10.156, 19.35], [10.225, 5.304, 21.192], [3.42, 5.358, 24.799], [1.022, 3.608, 22.796], [0.983, 8.86, 24.754], [0.858, 10.439, 20.64], [6.596, 5.064, 19.797], [8.672, 8.859, 24.802], [3.231, 3.837, 20.855], [6.271, 3.613, 22.789], [3.741, 7.248, 20.2], [1.701, 6.766, 17.089], [0.693, 7.062, 20.709], [7.523, 3.611, 24.375], [3.426, 8.865, 24.798], [6.23, 8.862, 24.743], [4.862, 8.863, 23.268], [4.376, 1.746, 15.189], [10.114, 8.862, 23.279], [3.425, 1.862, 24.797], [3.095, 7.324, 18.364], [3.742, 3.611, 22.98], [2.268, 2.367, 17.367], [5.025, 6.894, 14.952], [9.342, 3.867, 18.4], [3.746, 7.112, 22.988], [8.19, 8.646, 18.334], [4.862, 1.863, 23.268], [7.525, 0.11, 24.375], [0.981, 1.863, 24.756], [10.113, 1.862, 23.28], [2.275, 3.61, 24.378], [4.565, 0.386, 20.099], [5.694, 7.033, 19.405], [8.995, 7.114, 22.983], [6.225, 5.362, 24.746], [2.275, 7.111, 24.379], [6.272, 7.11, 22.787], [1.024, 7.114, 22.794], [4.843, 5.165, 21.006], [3.745, 0.114, 22.981], [4.42, 0.578, 18.136], [10.363, 6.051, 16.354], [2.28, 0.111, 24.38], [5.852, 0.126, 13.958], [9.764, 3.562, 20.374], [3.762, 3.773, 18.891], [10.273, 1.72, 21.069], [4.573, 2.142, 21.078], [0.978, 5.366, 24.747], [1.497, 3.441, 19.572], [8.668, 5.364, 24.798], [4.859, 5.361, 23.27], [9.174, 5.0, 15.233], [6.229, 1.864, 24.742], [4.924, 8.923, 20.978], [2.42, 5.772, 20.761], [7.378, 10.458, 17.412], [7.95, 6.186, 16.64], [8.998, 0.111, 22.989], [1.024, 0.11, 22.799], [6.273, 0.11, 22.789], [6.962, 8.348, 20.039], [10.109, 5.364, 23.274], [5.35, 8.803, 14.736], [8.074, 3.264, 17.705], [0.123, 9.963, 17.227], [8.015, 7.338, 12.878], [0.26, 6.638, 18.8], [2.355, 3.585, 18.236], [3.924, 9.523, 15.703], [2.573, 6.711, 15.306], [1.367, 10.456, 16.509], [4.256, 8.636, 13.12], [3.79, 5.992, 14.607], [0.105, 8.402, 17.033], [3.962, 4.588, 14.966], [1.967, 4.82, 17.469], [8.113, 6.477, 19.531], [7.205, 8.297, 13.674], [6.402, 2.519, 13.831], [6.521, 9.147, 16.222], [10.36, 3.771, 14.18], [9.313, 10.49, 16.661], [10.105, 8.784, 21.123], [3.567, 6.25, 13.038], [1.612, 1.933, 12.935], [5.814, 1.414, 14.768], [0.197, 10.284, 18.728], [9.061, 6.994, 17.827], [2.614, 0.567, 20.196], [6.664, 1.32, 16.02]]}, "structure_after_r2SCAN": {"cell_angstrom": [10.5, 10.5, 30.0], "elements": "O O O O Si O Si O O O O O Si O O Si Si Si O Si Si O O O Si O Si O O Si O O O Si O O O O O Si Si O O Si O O O O O Si Si O O O O O O Si Si O Si O O O Si Si O O Si O O Si O O Hf Hf O O O O O O O O O Hf Hf O Hf O Hf Hf Hf Hf O O Hf O Hf O O O O O O O O Hf Hf O Hf Hf Hf O O O Hf O O O O O O Hf O Hf O O O O O O Hf Hf O O O Hf O O O O Hf Hf Ta P P P O P O O O O P O O O O O O O O O O O O P O Ta O O", "tags": "1011000011011110101110010000111011011111000100010111010000001110010100101121121211222112121112222122121112122222112222212112111112122121111222121111111111111111111111111111", "positions_angstrom": [[3.723, 8.021, 10.423], [8.443, 6.073, 7.74], [7.228, 6.767, 11.674], [4.841, 10.227, 11.255], [9.724, 2.888, 8.221], [2.887, 0.908, 7.925], [4.263, 3.494, 6.893], [10.034, 6.24, 5.73], [0.601, 8.732, 10.17], [0.249, 0.77, 11.114], [4.219, 4.968, 6.226], [9.797, 6.49, 10.171], [3.623, 1.746, 9.081], [5.344, 5.92, 10.106], [1.242, 6.909, 12.025], [7.697, 0.242, 5.751], [0.923, 3.292, 12.86], [8.454, 5.959, 6.106], [6.213, 1.819, 11.127], [2.43, 5.78, 11.98], [6.632, 5.428, 10.93], [3.634, 6.554, 8.088], [2.22, 6.694, 5.924], [10.605, 3.32, 11.437], [1.938, 1.7, 6.839], [7.77, 4.581, 5.516], [6.352, 8.117, 6.01], [4.83, 7.526, 5.866], [7.72, 4.918, 9.877], [5.837, 0.49, 10.321], [8.493, 2.133, 12.076], [3.028, 2.708, 6.137], [8.909, 8.768, 8.815], [9.008, 5.544, 9.146], [8.655, 2.882, 7.033], [9.191, 2.016, 9.482], [8.689, 6.034, 13.571], [6.562, 4.224, 12.008], [2.765, 1.659, 10.455], [9.721, 2.034, 11.013], [7.491, 9.409, 8.394], [9.236, 10.458, 5.307], [0.541, 7.594, 7.824], [1.824, 0.899, 11.583], [6.641, 9.567, 5.278], [3.904, 3.24, 8.485], [10.012, 4.357, 8.856], [6.95, 9.957, 9.806], [6.643, 8.289, 7.593], [3.899, 6.563, 9.701], [6.969, 2.665, 12.234], [2.404, 9.922, 11.881], [7.672, 0.173, 7.385], [9.366, 8.01, 12.18], [0.144, 10.117, 7.592], [0.609, 8.67, 5.423], [5.844, 3.1, 6.722], [0.024, 8.908, 8.672], [0.727, 7.261, 6.224], [7.322, 1.73, 5.198], [10.551, 7.529, 11.132], [2.001, 4.44, 12.687], [2.802, 5.606, 10.415], [1.306, 0.767, 5.667], [0.179, 10.134, 5.962], [3.81, 9.098, 11.671], [0.671, 2.4, 7.64], [7.125, 3.84, 17.993], [3.73, 6.478, 6.49], [7.495, 7.1, 5.464], [5.062, 1.035, 9.04], [7.357, 3.101, 6.105], [8.585, 3.262, 16.078], [2.548, 8.255, 20.365], [7.98, 6.86, 24.175], [3.515, 0.497, 16.476], [8.238, 3.681, 20.451], [9.128, 1.611, 24.603], [8.289, 1.629, 18.073], [9.454, 3.362, 22.79], [6.861, 9.978, 19.204], [10.642, 5.065, 21.001], [3.878, 5.107, 24.601], [1.481, 3.358, 22.597], [1.442, 8.61, 24.556], [1.218, 10.217, 20.432], [6.993, 4.877, 19.655], [9.13, 8.609, 24.603], [3.615, 3.594, 20.683], [6.729, 3.363, 22.59], [4.114, 7.016, 19.964], [1.995, 6.515, 16.912], [1.102, 6.821, 20.518], [7.981, 3.361, 24.177], [3.884, 8.614, 24.6], [6.688, 8.612, 24.544], [5.32, 8.613, 23.07], [4.567, 1.576, 15.151], [10.572, 8.611, 23.081], [3.883, 1.611, 24.599], [3.429, 7.066, 18.139], [4.2, 3.361, 22.782], [2.47, 2.116, 17.264], [5.284, 6.718, 14.737], [9.682, 3.663, 18.246], [4.204, 6.861, 22.79], [8.509, 8.477, 18.183], [5.32, 1.613, 23.07], [7.984, -0.141, 24.176], [1.439, 1.612, 24.558], [10.571, 1.612, 23.082], [2.733, 3.359, 24.18], [4.911, 0.155, 19.945], [6.059, 6.824, 19.185], [9.453, 6.864, 22.785], [6.683, 5.112, 24.547], [2.733, 6.861, 24.181], [6.73, 6.859, 22.588], [1.482, 6.864, 22.596], [5.246, 4.913, 20.816], [4.203, -0.137, 22.783], [4.704, 0.332, 17.991], [10.618, 5.856, 16.199], [2.738, -0.14, 24.182], [6.029, -0.006, 13.881], [10.143, 3.325, 20.216], [4.067, 3.499, 18.701], [10.653, 1.475, 20.893], [4.981, 1.912, 20.886], [1.436, 5.115, 24.548], [1.817, 3.245, 19.447], [9.126, 5.113, 24.6], [5.317, 5.11, 23.072], [9.323, 4.888, 15.137], [6.687, 1.614, 24.544], [5.314, 8.673, 20.798], [2.829, 5.539, 20.556], [7.643, 10.276, 17.265], [8.197, 6.03, 16.578], [9.456, -0.139, 22.79], [1.482, -0.14, 22.601], [6.731, -0.14, 22.59], [7.291, 8.15, 19.869], [10.567, 5.114, 23.076], [5.537, 8.654, 14.637], [8.406, 3.052, 17.577], [0.388, 9.768, 17.027], [8.151, 7.259, 12.829], [0.6, 6.417, 18.627], [2.639, 3.352, 18.095], [4.093, 9.291, 15.618], [2.847, 6.449, 15.13], [1.589, 10.272, 16.257], [4.398, 8.539, 13.032], [4.067, 5.802, 14.386], [0.39, 8.202, 16.878], [4.3, 4.39, 14.666], [2.265, 4.576, 17.303], [8.491, 6.338, 19.447], [7.395, 8.226, 13.661], [6.518, 2.421, 13.782], [6.682, 8.99, 16.143], [10.476, 3.664, 14.094], [9.561, 10.27, 16.484], [10.524, 8.538, 20.94], [3.77, 6.128, 12.842], [1.718, 1.856, 12.905], [6.004, 1.275, 14.702], [0.534, 10.104, 18.522], [9.393, 6.828, 17.701], [2.962, 0.396, 20.051], [6.898, 1.176, 15.92]]}, "run_times": ["melt and quench of 2 cells with the learned potential PET-MAD, 64 runs (172 atoms): 2,113 to 5,304 s each on 4 vCPUs (AMD EPYC, Intel Xeon).", "r²SCAN relaxation, 128 runs (172 atoms): 117 to 1,075 s each on 16 vCPUs (AMD EPYC, Intel Xeon).", "HSE06 single point, 4 runs (172 atoms): 440 to 732 s each on 16 vCPUs (AMD EPYC, Intel Xeon)."]}